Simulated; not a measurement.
{"formula": "Ti2PdZn3", "space_group": "Cmmm", "property": "magnetic ground state among collinear orders", "method": {"name": "r²SCAN", "program": "dft", "known_error": "On metals with no moment on V to Ni or in an f shell in our tests, it told rightly whether a magnet has a net moment or is an antiferromagnet in 4 of 7, gave moments to 7 of 18 that have no magnetic order, and made weak magnets' moments several times too large. Its competing phases and elements may have used any of our builds. Put on one zero, their energies agreed within 0.13 meV per atom in nine of ten, but about one magnetic run in fifty ended in another state."}, "notes": ["The moments are spins alone, and a site's is that within a sphere whose radius is about 0.4 of its atom's shortest bond.", "A label such as Ti1 counts that element's sites, in the structure's order.", "The polarisation is averaged over about 0.1 eV.", "r²SCAN can give a metal moments that are too large, or that the real one lacks, and can choose the wrong order."], "caution": "Some of these results are doubtful; see the notes after them.", "structure": {"cell": {"a": 3.994, "b": 12.12, "c": 7.39}, "sites": [["Ti", "2a", 0, 0, 0], ["Ti", "2d", 0, 0, 0.5], ["Ti", "4i", 0, 0.336, 0], ["Pd", "4j", 0, 0.3414, 0.5], ["Zn", "4l", 0, 0.5, 0.255], ["Zn", "8n", 0, 0.1715, 0.263]], "relaxed_in": "r²SCAN", "starting_structure": "a calculated one from the Alexandria database"}, "values": {"magnetic_order": "ferromagnetic", "kind_of_order_is_decided_in_this_method": false, "net_moment_μB_per_formula_unit": 1.32, "magnetisation_T": 0.17, "site_moments_μB": {"Ti1": 0.91, "Ti2": -0.36, "Ti3": 0.76}, "spin_polarisation_at_fermi_level_percent": 1, "list_of_orders": [{"order": "parallel spins", "energy_meV_per_magnetic_atom": 0}, {"order": "spins opposed in none of the Ti1–Ti3 pairs at 2.82 Å, all of the Ti3–Ti3 pairs at 2.89 Å, all of the Ti1–Ti2 pairs at 3.69 Å and none of the Ti1–Ti1 pairs at 7.39 Å", "energy_meV_per_magnetic_atom": 1.3}, {"order": "spins opposed in none of the Ti1–Ti3 pairs at 2.82 Å, all of the Ti3–Ti3 pairs at 2.89 Å and all of the Ti1–Ti1 pairs at 7.39 Å (0.7 μB on only 3/4 of the Ti)", "energy_meV_per_magnetic_atom": 5.9}, {"order": "spins opposed in all of the Ti1–Ti3 pairs at 2.82 Å, none of the Ti3–Ti3 pairs at 2.89 Å and all of the Ti1–Ti1 pairs at 7.39 Å (0.3 to 0.8 μB on only 3/4 of the Ti)", "energy_meV_per_magnetic_atom": 60}]}, "ground_state": {"method": "r²SCAN", "program": "dft", "energy_above_hull_meV_per_atom": 65}, "notes_on_the_results": {"notes": ["By their coarse meshes of k-points, the list's energies can be several meV off.", "Another structure of this formula, one from Alexandria in space group Fmmm, lies 11 meV per atom below the crystal.", "The magnetic order is undecided, since the lowest states are too close to rank with confidence. One of them has opposed spins and no net moment, and the values are for another. The opposed moments on Ti are too small to count in the order's name, and over 0.5 μB they would make it ferrimagnetic.", "This is the lowest state found from 21 collinear starts. The list's distances and energies, per magnetic atom, are from rougher runs with fewer k-points, on the structure relaxed from parallel spins. With the two compared states relaxed and with the full k-points, the best other state lies 2.7 meV per magnetic atom higher. The list leaves out further states, from +7.5 up. The atoms that count as magnetic here are 3/4 of the Ti."]}}